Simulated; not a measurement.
{"formula": "NiAuF5", "space_group": "C2/c", "property": "magnetic ground state among collinear orders", "method": {"name": "r²SCAN+U (U = 2.4 eV on Ni)", "program": "dft", "known_error": "On oxides and halides with a U in our tests, it told rightly whether a magnet has a net moment or is an antiferromagnet in 158 of 184, missed measured ordered moments by 0.3 μB on average, and gave an order to 10 of 11 that really have none. Its competing phases and elements may have used any of our builds. Put on one zero, their energies agreed within 0.13 meV per atom in nine of ten, but about one magnetic run in fifty ended in another state."}, "notes": ["The moments are spins alone, and a site's is that within a sphere whose radius is about 0.4 of its atom's shortest bond.", "The values with spin–orbit coupling rest on a further run, with no atom moved and the spins started along c. All the others leave it out.", "In our tests on five chlorides and bromides, the gap in r²SCAN with a U was up to 1.5 eV too narrow. We have tested no fluoride, whose gap may be several eV too narrow."], "caution": "Some of these results are doubtful; see the notes after them.", "structure": {"cell": {"a": 6.108, "b": 8.353, "c": 7.173, "beta": 96.43}, "sites": [["Ni", "4a", 0, 0, 0], ["Au", "4e", 0, 0.3702, 0.25], ["F", "4e", 0, 0.8987, 0.25], ["F", "8f", 0.1325, 0.1896, 0.3874], ["F", "8f", 0.1648, 0.4626, 0.9006]], "relaxed_in": "r²SCAN+U (U = 2.4 eV on Ni)", "starting_structure": "a calculated one from the Alexandria database"}, "values": {"magnetic_order": "antiferromagnetic", "kind_of_order_is_decided_in_this_method": true, "net_moment_μB_per_formula_unit": 0.0, "site_moments_μB": {"Ni": [1.74, -1.74]}, "with_spin_orbit": {"sizes_of_spin_moments_μB": {"Ni": 1.73}}, "without_it_on_the_same_k_points": {"sizes_of_spin_moments_μB": {"Ni": 1.74}}, "list_of_orders": [{"order": "the ground state's order (spins opposed in all of the Ni–Ni pairs at 3.59 Å and none at 5.17 Å)", "energy_meV_per_magnetic_atom": -5.0}, {"order": "spins opposed in all of the Ni–Ni pairs at 3.59 Å and half at 5.17 Å", "energy_meV_per_magnetic_atom": -4.0}, {"order": "spins opposed in all of the Ni–Ni pairs at 3.59 Å and all at 5.17 Å", "energy_meV_per_magnetic_atom": -3.1}, {"order": "spins opposed in half of the Ni–Ni pairs at 3.59 Å and none at 5.17 Å", "energy_meV_per_magnetic_atom": -2.5}, {"order": "parallel spins", "energy_meV_per_magnetic_atom": 0}]}, "ground_state": {"method": "r²SCAN+U", "program": "dft", "energy_above_hull_meV_per_atom": 98}, "notes_on_the_results": {"notes": ["By their coarse meshes of k-points, the list's energies can be several meV off.", "Spins are opposed in all of the Ni–Ni pairs at 3.59 Å and in none at 5.17 Å. The spins form alternating (001) layers, 3.6 Å apart.", "This is the lowest state found from ten collinear starts. The list's distances and energies, per Ni, are from rougher runs with fewer k-points, on the structure relaxed from parallel spins. With the full k-points, and relaxed only where that promised a gain, this state lies 5.1 meV per Ni below parallel spins. Relaxing this order promised next to no gain, so its structure is the one to which the parallel start relaxed. The list leaves out further states, from −2.5 up."]}}